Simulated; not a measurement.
{"material": "amorphous Lu₀.₇Hf₀.₃O₁.₂N₀.₃ on GaN", "family": "amorphous insulators on GaN and silicon carbide", "design": {"channel": "GaN", "host": "Lu", "guest": "Hf", "share": 0.3, "nitrogen": 0.2}, "what": "one cell of amorphous Lu₀.₇Hf₀.₃O₁.₂N₀.₃", "formula": "Hf12Lu28N12O48", "method": "Quenched from the melt with the learned potential PET-MAD, which also gave the vibrations, and relaxed with its cell in r²SCAN (our DFT code). The gap with vibrations is from one snapshot, so its difference from the gap at rest is noisy. A gap is at Γ. It passes over one filled level for every 20 anions, and up to as many empty ones that are spread over fewer than ten atoms. The optical permittivity is from r²SCAN in VASP.", "check_against_measurements": {"summary": "Barriers for holes were compared with 18 photoemission values from three groups, mostly of simple oxides on GaN. A change of insulator within one group's values was 0.63 eV off, against 1.03 eV for predicting no change, but among the metal oxides alone it was hardly better than predicting no change. Barriers for electrons failed the same check (1.6 eV off, no better than no change), and oxynitrides, the interface's own dipole and the other properties are unchecked.", "properties": {"barrier for holes": {"bar": "missed, with an error in a change of 0.63 eV, where 0.5 was allowed and predicting no change gives 1.03", "least_change_taken_as_resolved": "0.65 eV"}}, "failed": {"barrier for electrons": "an error in a change of 1.63 eV, against a bar of 0.50 and 1.60 for predicting no change"}}, "known_limit": "Against 12 measured cases on GaN and SiC, ten of this method's conduction edges were within about 0.8 eV, as often high as low. MgO's was about 3 eV too low, and that of an oxide of Al and Ti 1.5 eV too high. So a change in the barrier for electrons between insulators was no better than predicting none.", "caveats": ["By our own rule, a cell is partly crystallised if its cations' strongest Bragg peak is over half a perfect crystal's. Glassy ones have 0.15 to 0.4 of it, and some lie between.", "The hybrid's gaps of these glasses can miss those of real films by about 2 eV either way. Silica's is 9.9 eV against a measured 8.9 (Afanas'ev and Stesmans, 2000), and MgO's barriers on GaN are 2.3 eV for holes and 0.1 for electrons, against a measured 1.2 and 2.8 (Supardan and colleagues, 2019)."], "quench_ps": 13.8, "partly_crystallised": false, "density_g_cm3": 9.358, "optical_permittivity_zz": 4.273, "gap_ev": {"r2scan": 3.161, "hse06": 3.998, "dielectric_dependent_pbe0": 4.599, "dielectric_dependent_pbe0_with_vibrations": 4.269}, "cations": {"Hf": {"anions_around": 5.5, "median_bond_angstrom": 2.079}, "Lu": {"anions_around": 6.107, "median_bond_angstrom": 2.264}}, "largest_force_left_ev_angstrom": 0.046, "structure_from_learned_potential": {"lattice_angstrom": [[11.223, 0.0, 0.0], [0.0, 11.223, 0.0], [0.0, 0.0, 11.223]], "sites_fractional": [["O", 0.9786, 0.2313, 0.8473], ["Hf", 0.0217, 0.1679, 0.006], ["Lu", 0.548, 0.0507, 0.9953], ["O", 0.9769, 0.2888, 0.5245], ["Hf", 0.1928, 0.4665, 0.6653], ["N", 0.1021, 0.5061, 0.3079], ["Lu", 0.4743, 0.9797, 0.6955], ["Hf", 0.1754, 0.6093, 0.9656], ["O", 0.6063, 0.4674, 0.2248], ["Lu", 0.8835, 0.2264, 0.6752], ["Lu", 0.0131, 0.7903, 0.4737], ["O", 0.937, 0.0467, 0.1059], ["O", 0.0226, 0.4519, 0.7196], ["O", 0.8565, 0.5976, 0.5773], ["O", 0.677, 0.1327, 0.883], ["Lu", 0.962, 0.4208, 0.9017], ["O", 0.5813, 0.6552, 0.7684], ["O", 0.4883, 0.4075, 0.0161], ["Lu", 0.7584, 0.9508, 0.8235], ["O", 0.057, 0.2004, 0.2991], ["O", 0.0807, 0.9853, 0.9009], ["Lu", 0.6703, 0.5481, 0.3847], ["O", 0.6848, 0.2547, 0.131], ["O", 0.3599, 0.942, 0.0536], ["O", 0.6387, 0.9709, 0.1406], ["N", 0.4613, 0.1634, 0.595], ["O", 0.2142, 0.6136, 0.7873], ["O", 0.3441, 0.3523, 0.2482], ["O", 0.6192, 0.705, 0.2756], ["Lu", 0.7804, 0.6538, 0.9318], ["Lu", 0.2448, 0.5907, 0.3998], ["Lu", 0.2779, 0.7984, 0.1808], ["O", 0.7767, 0.45, 0.9476], ["O", 0.1042, 0.5963, 0.5478], ["O", 0.0685, 0.9804, 0.4414], ["O", 0.8321, 0.8305, 0.4982], ["Lu", 0.1445, 0.3548, 0.1977], ["O", 0.567, 0.4125, 0.5007], ["Lu", 0.3018, 0.0841, 0.1877], ["Lu", 0.7236, 0.7297, 0.6234], ["O", 0.8411, 0.0537, 0.357], ["O", 0.3795, 0.876, 0.5482], ["O", 0.1889, 0.4442, 0.0225], ["Lu", 0.9998, 0.8672, 0.0517], ["Hf", 0.5176, 0.3154, 0.1764], ["O", 0.9289, 0.8225, 0.2367], ["Lu", 0.9645, 0.4723, 0.4677], ["Lu", 0.9728, 0.6281, 0.2199], ["Hf", 0.2722, 0.9949, 0.9092], ["O", 0.609, 0.7074, 0.0268], ["Lu", 0.2626, 0.7538, 0.6622], ["Lu", 0.6408, 0.3262, 0.8894], ["O", 0.539, 0.2104, 0.3223], ["Lu", 0.5045, 0.5366, 0.6437], ["N", 0.1774, 0.0964, 0.6367], ["N", 0.3323, 0.8662, 0.7998], ["Lu", 0.4767, 0.755, 0.8947], ["Lu", 0.6772, 0.095, 0.2721], ["N", 0.2396, 0.3298, 0.544], ["N", 0.0809, 0.8184, 0.6519], ["O", 0.5687, 0.9153, 0.8644], ["N", 0.885, 0.0283, 0.6821], ["Lu", 0.499, 0.6035, 0.1413], ["Hf", 0.606, 0.2768, 0.6091], ["O", 0.6558, 0.92, 0.6503], ["O", 0.7392, 0.3319, 0.7252], ["Hf", 0.258, 0.9521, 0.4362], ["O", 0.6265, 0.9616, 0.4071], ["Lu", 0.7922, 0.4199, 0.1503], ["Hf", 0.1255, 0.196, 0.4835], ["Lu", 0.9864, 0.6519, 0.7212], ["Hf", 0.7677, 0.9957, 0.5227], ["Hf", 0.0541, 0.9835, 0.7147], ["Lu", 0.5124, 0.8115, 0.3935], ["O", 0.7364, 0.1752, 0.5452], ["N", 0.8451, 0.5017, 0.3222], ["N", 0.9954, 0.6136, 0.9171], ["O", 0.3489, 0.6764, 0.0262], ["Hf", 0.3153, 0.2116, 0.6921], ["O", 0.1902, 0.7773, 0.3867], ["N", 0.193, 0.1813, 0.0495], ["Lu", 0.391, 0.2647, 0.423], ["N", 0.3775, 0.1231, 0.8435], ["N", 0.2697, 0.125, 0.3819], ["O", 0.2595, 0.3561, 0.7918], ["O", 0.8294, 0.7586, 0.7744], ["Hf", 0.9986, 0.0343, 0.2786], ["O", 0.8201, 0.6213, 0.1135], ["O", 0.5787, 0.6659, 0.5136], ["O", 0.1476, 0.9548, 0.1921], ["O", 0.8227, 0.8479, 0.988], ["Lu", 0.3252, 0.3024, 0.9637], ["O", 0.5128, 0.3684, 0.7447], ["O", 0.3804, 0.6645, 0.2811], ["Lu", 0.7331, 0.8052, 0.1592], ["O", 0.4398, 0.1791, 0.0857], ["O", 0.9688, 0.3285, 0.0802], ["O", 0.332, 0.5779, 0.5845], ["O", 0.1195, 0.7195, 0.1026], ["O", 0.373, 0.92, 0.3012]]}, "structure_after_r2scan": {"lattice_angstrom": [[11.181, -0.078, 0.008], [-0.078, 11.081, 0.056], [0.008, 0.056, 11.425]], "sites_fractional": [["O", 0.9797, 0.2287, 0.8535], ["Hf", 0.0208, 0.1694, 0.0112], ["Lu", 0.5464, 0.0459, 0.9988], ["O", 0.9813, 0.2875, 0.5168], ["Hf", 0.1889, 0.4617, 0.6618], ["N", 0.1009, 0.505, 0.3077], ["Lu", 0.4743, 0.9785, 0.6963], ["Hf", 0.1731, 0.6118, 0.9611], ["O", 0.6047, 0.4662, 0.2269], ["Lu", 0.8953, 0.238, 0.6778], ["Lu", 0.0093, 0.7824, 0.4803], ["O", 0.9348, 0.0461, 0.109], ["O", 0.0155, 0.4412, 0.7179], ["O", 0.8642, 0.6105, 0.5669], ["O", 0.6745, 0.1329, 0.8853], ["Lu", 0.9616, 0.42, 0.905], ["O", 0.5778, 0.6585, 0.7637], ["O", 0.4825, 0.4159, 0.0219], ["Lu", 0.7577, 0.9549, 0.8221], ["O", 0.0693, 0.1934, 0.2939], ["O", 0.0813, 0.9825, 0.9026], ["Lu", 0.6686, 0.5485, 0.3829], ["O", 0.6823, 0.2554, 0.1276], ["O", 0.3602, 0.9423, 0.0553], ["O", 0.6373, 0.9698, 0.1428], ["N", 0.4653, 0.1624, 0.6011], ["O", 0.2056, 0.6096, 0.7849], ["O", 0.3416, 0.3424, 0.2486], ["O", 0.6186, 0.7074, 0.275], ["Lu", 0.7832, 0.6553, 0.9312], ["Lu", 0.2449, 0.5879, 0.4007], ["Lu", 0.2765, 0.7958, 0.1792], ["O", 0.7771, 0.452, 0.9524], ["O", 0.1036, 0.5926, 0.547], ["O", 0.0708, 0.9772, 0.438], ["O", 0.8339, 0.8425, 0.4995], ["Lu", 0.1454, 0.355, 0.1966], ["O", 0.5695, 0.4102, 0.5057], ["Lu", 0.2979, 0.0888, 0.1908], ["Lu", 0.7257, 0.7358, 0.6202], ["O", 0.8435, 0.0644, 0.3589], ["O", 0.3792, 0.8732, 0.5487], ["O", 0.1825, 0.4451, 0.0152], ["Lu", 0.9984, 0.8692, 0.0495], ["Hf", 0.514, 0.3136, 0.1747], ["O", 0.9252, 0.8282, 0.2353], ["Lu", 0.9649, 0.4709, 0.4606], ["Lu", 0.975, 0.6345, 0.2221], ["Hf", 0.2717, 0.9892, 0.9117], ["O", 0.6097, 0.704, 0.0271], ["Lu", 0.2617, 0.7528, 0.665], ["Lu", 0.6433, 0.3262, 0.893], ["O", 0.5387, 0.2063, 0.317], ["Lu", 0.5033, 0.5377, 0.642], ["N", 0.1714, 0.0982, 0.6384], ["N", 0.3317, 0.8615, 0.8034], ["Lu", 0.4786, 0.7497, 0.8938], ["Lu", 0.6814, 0.0972, 0.268], ["N", 0.2439, 0.3282, 0.5427], ["N", 0.0805, 0.8187, 0.6517], ["O", 0.5693, 0.9141, 0.8648], ["N", 0.8865, 0.0341, 0.6838], ["Lu", 0.4951, 0.5993, 0.139], ["Hf", 0.6102, 0.2791, 0.6196], ["O", 0.6568, 0.9258, 0.6504], ["O", 0.7462, 0.3339, 0.7348], ["Hf", 0.2581, 0.9442, 0.4339], ["O", 0.6275, 0.9673, 0.4083], ["Lu", 0.7924, 0.4223, 0.1507], ["Hf", 0.1284, 0.1912, 0.4807], ["Lu", 0.9863, 0.6477, 0.7206], ["Hf", 0.7678, 0.007, 0.5223], ["Hf", 0.0526, 0.9837, 0.7191], ["Lu", 0.5144, 0.8144, 0.3926], ["O", 0.7434, 0.1871, 0.551], ["N", 0.8429, 0.5042, 0.3206], ["N", 0.9924, 0.615, 0.9137], ["O", 0.3461, 0.6752, 0.026], ["Hf", 0.3133, 0.2098, 0.6923], ["O", 0.1823, 0.7708, 0.3801], ["N", 0.1921, 0.1859, 0.052], ["Lu", 0.3992, 0.2598, 0.4277], ["N", 0.3726, 0.1217, 0.8434], ["N", 0.2766, 0.1187, 0.3874], ["O", 0.2609, 0.356, 0.7873], ["O", 0.8286, 0.7557, 0.7723], ["Hf", 0.9973, 0.0264, 0.2788], ["O", 0.8264, 0.6247, 0.1125], ["O", 0.5808, 0.6675, 0.5125], ["O", 0.1479, 0.953, 0.1893], ["O", 0.8221, 0.851, 0.9838], ["Lu", 0.3242, 0.3022, 0.9593], ["O", 0.5173, 0.3715, 0.7502], ["O", 0.3783, 0.6592, 0.2789], ["Lu", 0.7325, 0.804, 0.1562], ["O", 0.4384, 0.1799, 0.0799], ["O", 0.9666, 0.3296, 0.0837], ["O", 0.3307, 0.5782, 0.5881], ["O", 0.1156, 0.7193, 0.0985], ["O", 0.3723, 0.9149, 0.3008]]}, "run_times": ["r²SCAN and HSE06 on the channel's crystal in our DFT code (4 atoms): 11 s on 16 vCPUs (Intel Xeon).", "melt, quench and vibrations of the glass with PET-MAD, 6 runs (100 atoms): 1,238 to 2,257 s each on 4 vCPUs (AMD EPYC, Intel Xeon).", "r²SCAN relaxation of the glass in our DFT code, 6 runs (100 atoms): 292 to 908 s each on 16 vCPUs (Intel Xeon).", "levels of the glass in our DFT code, once with HSE06 and twice with dielectric-dependent PBE0, 6 runs (100 atoms): 770 to 1,617 s each on 16 vCPUs (Intel Xeon).", "melt and quench of the insulator on the channel with PET-MAD, 10 runs (284 atoms): 658 to 1,977 s each on 16 vCPUs (AMD EPYC, Intel Xeon).", "r²SCAN relaxation of the stack in our DFT code, 10 runs (374 atoms): 599 to 1,873 s each on 16 vCPUs (Intel Xeon)."]}